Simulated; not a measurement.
{"formula": "SiC", "space_group": "P6_3mc", "property": "point defect", "of": {"defect": "interstitial Ti"}, "method": {"name": "DD-RSH-CAM supercell at one k-point, with the atoms relaxed from where r²SCAN left them after a search in PBEsol, and corrected for its size, with r²SCAN's changes of energy in a larger supercell of 184 atoms", "program": "Our DFT code for the hybrid's energies, with VASP 6.6.1 for the search and the defect's orbitals, our DFT code for the band gap and the permittivities, and pydefect 0.10.1 for the correction", "known_error": "Only four levels of V to Ni in semiconductors were checked, which were 0.5 eV from measured ones on average and up to 1.2; those tests had no larger supercell and no relaxation in the hybrid. This method failed a later check on impurities of many sorts, though it would have passed without the cases in Ge. It missed 6 of 24 measured levels, and we allowed at most a fifth. With each missed one put at a band edge, it was off by 19% of the gap on average, and a guess of mid-gap by 28%. That leaves out 82 more, which it hadn't settled or hadn't been run for. Of the 17 in hosts other than Ge it missed 3, and was off by 14%, against that guess's 25%. Those checks against measurement, and any on this hybrid's levels in the notes, took its energies from VASP, and weren't repeated with our DFT code's, which are used here."}, "notes": ["Charges from +4 to −2 were calculated, in a supercell of 96 atoms whose images lie 10.1 Å apart. There, at one mean-value k-point, away from Γ, VASP relaxed 33 defect structures with PBEsol, and then, with r²SCAN, the best at each charge that the defect held. A relaxation stops, often at its first step in the second functional, once it is predicted to gain under 4 meV more in the first or 8 meV in the second, and that gain is counted. One that runs out of steps may have up to 50 meV left. The size correction (after Kumagai and Oba) uses a static permittivity of 9.8 to 10.4 by axis.", "Where Ti has a partly filled d or f shell, its levels are less sure, since its starting structures and spins come from semilocal functionals, and a hybrid too can misplace such a shell.", "Each charge's spin was chosen at a k-point that splits degenerate levels, and in PBEsol unless another came close there, so a higher one may be the true one. Only its likeliest places were calculated, so a lower one may have been missed. Only the nearest neighbours are listed, so longer bonds may be left out.", "The remaining notes are on the crystal's structure and ground state.", "A crystal with this formula and space group has been made, but this one began from another, predicted structure, and needn't have the same arrangement of atoms.", "The gap in r²SCAN is typically 20 to 30% too narrow, by our tests."], "caution": "Some of these results are doubtful; see the notes after them.", "values": {"host_band_gap_eV": 3.36, "stable_charges": [4, 3, 2, 1, 0, -1], "transition_levels": [{"charges": "+4/+3", "above_valence_band_eV": 0.33, "below_conduction_band_eV": 3.03}, {"charges": "+3/+2", "above_valence_band_eV": 0.87, "below_conduction_band_eV": 2.49}, {"charges": "+2/+1", "above_valence_band_eV": 2.1, "below_conduction_band_eV": 1.26}, {"charges": "+1/0", "above_valence_band_eV": 3.01, "below_conduction_band_eV": 0.34}, {"charges": "0/-1", "above_valence_band_eV": 3.35, "below_conduction_band_eV": 0.01}], "capture_of_a_carrier": {"charge_before": 1, "captures": "hole", "zero_phonon_line_eV": 2.1, "relaxation_energy_eV": 0.33, "mean_phonon_energy_meV": 95, "huang_rhys_factor": null, "classical_barrier_to_nonradiative_capture_eV": null, "emission_peak_if_radiative_eV": 1.77, "emission_width_at_300_K_eV": 0.43}}, "structure": {"cell": {"a": 3.078, "c": 10.076}, "sites": [["Si", "2a", 0, 0, 0], ["Si", "2b", "1/3", "2/3", 0.2501], ["C", "2a", 0, 0, 0.1874], ["C", "2b", "1/3", "2/3", 0.4381]], "relaxed_in": "r²SCAN", "starting_structure": "a calculated one from the Alexandria database"}, "ground_state": {"method": "r²SCAN", "program": "our DFT code", "energy_above_hull_meV_per_atom": 0, "magnetic_order": "none"}, "notes_on_the_results": {"notes": ["VASP then relaxed the perfect cell and seven of the defect's structures in DD-RSH-CAM, on the same lattice. The perfect cell's atoms hardly moved. The valence-band top is the perfect cell's highest level, moved by r²SCAN's step from its k-point to the true top, and the gap of 3.4 eV is DD-RSH-CAM's by our DFT code. DD-RSH-CAM's share of exact exchange falls from 100% at short range to 15% at long range, which is the inverse of the crystal's electronic permittivity, and is half way between at 0.3 Å. Our DFT code then relaxed each of VASP's DD-RSH-CAM supercells further, with its own PAW files, starting from VASP's spins, and sought no other spin. The hybrid's structures, energies and forces, the potentials for its size corrections and the perfect cell's moves, gain and levels are all our DFT code's. VASP's runs give only the shapes and heights of the defect's orbitals, which decide whether a state counts, and the atoms' shares of the spin.", "With r²SCAN, VASP also relaxed the states that are stable or nearly so in a larger supercell, of 184 atoms whose images lie 13.0 Å apart, and corrected them likewise. That changed their energies by −0.14 eV at +4, −0.04 eV at +3, −0.04 eV at +2, −0.02 eV at +1, +0.10 eV at 0 and −0.04 eV at −1. DD-RSH-CAM wasn't run in that cell, and its energies at those charges are given the same changes. A still larger cell might move a level by up to as much again, either way.", "As the Fermi level rises through the gap, the defect's charge goes from +4 to +3, then +2, then +1, then 0, then −1. (+4/+3) lies 0.33 eV above the valence-band top and 3.03 eV below the conduction-band bottom. (+3/+2) lies 0.87 eV above the valence-band top and 2.49 eV below the conduction-band bottom. (+2/+1) lies 2.10 eV above the valence-band top and 1.26 eV below the conduction-band bottom. (+1/0) lies 3.01 eV above the valence-band top and 0.34 eV below the conduction-band bottom. (0/−1) lies 3.35 eV above the valence-band top and 0.01 eV below the conduction-band bottom.", "Counting from the valence-band top, the study from r²SCAN's energies, in HSE06's gap of 3.1 eV, has (+4/+3) at 0.45 eV; (+3/+2) at 0.86 eV; (+2/+1) at 1.96 eV; (+1/0) at 2.82 eV. That puts (+4/+3) 2.69 eV, (+3/+2) 2.29 eV, (+2/+1) 1.18 eV and (+1/0) 0.32 eV below HSE06's conduction-band bottom.", "At a charge of +4, it has 3 C at 1.96 Å and 3 Si at 2.34 Å. At a charge of +3, with one unpaired electron and 84% of the atoms' spin on one Ti, it has 5 C at 1.97 to 2.35 Å and 3 Si at 2.24 to 2.30 Å. At a charge of +2, with two unpaired electrons and 81% of the atoms' spin on one Ti, it has 6 C at 2.09 to 2.34 Å and 6 Si at 2.22 to 2.53 Å. At a charge of +1, with three unpaired electrons and 82% of the atoms' spin on one Ti, it has 6 C at 2.12 to 2.34 Å and 6 Si at 2.22 to 2.48 Å. At a charge of 0, with two unpaired electrons and 81% of the atoms' spin on one Ti, it has 6 C at 2.13 to 2.36 Å and 6 Si at 2.21 to 2.46 Å.", "At a charge of +1 the defect can capture a hole from the valence-band top, which frees 2.10 eV. The atoms then move, by 0.7 amu^½ Å in mass-weighted distance, and give 0.33 eV to phonons, so the emission peaks at 1.77 eV. Of that relaxation, 0.09 eV is the correction for the cell's size, mostly for the ions' polarisation beyond it. The motion and its forces are only those within the cell. By the forces that set off that motion, the phonons' mean energy is 95 meV. That makes the band 0.42 eV wide at half its height in the cold, and 0.43 eV at 300 K. The classical barrier to capture and the Huang–Rhys factor are too sensitive to the small forces that were left on the initial structure to be given. Any error in DD-RSH-CAM's gap passes into these energies. Stiff modes rule the phonons' mean energy, so a Huang–Rhys factor made from it would be a lower bound. This isn't the light of a transition within Ti's own d or f shells, which wasn't calculated. This hybrid's light wasn't checked against measurement.", "The level (0/−1) lies so near the conduction-band bottom that the charge −1 may not be stable.", "The functionals r²SCAN, HSE06 and DD-RSH-CAM agree that this defect can turn positive (a donor level), but not on whether it can also turn negative (an acceptor level): in r²SCAN and HSE06 it is stable at a charge of +4, +3, +2, +1 and 0; in DD-RSH-CAM at +4, +3, +2, +1, 0 and −1. A level counts here however deep it is, and needn't dope the crystal. Of the levels that can be compared, (+4/+3) differs most: r²SCAN, HSE06 and DD-RSH-CAM put it 14%, 7% and 10% of the way up their gaps, and differ by 7% of the gap. These results aren't independent: each hybrid starts from r²SCAN's structures and spins and tries no other charge, and r²SCAN takes HSE06's band edges."]}, "run_times": {"this_property": ["Our DFT code, r²SCAN DFPT permittivity and Born charges with their ground state (8 atoms, 192 k-points, further k-points of its own for the field's response): 10 s on 4 vCPUs (AMD EPYC).", "Our DFT code, RPA@r²SCAN dielectric matrix at one q-point with its ground state (8 atoms, 9 k-points, 742 empty bands, 150 eV screening cutoff): 9 s on 4 vCPUs (AMD EPYC).", "Our DFT code, DD-RSH-CAM single point (8 atoms, 192 k-points): 10 s on 16 vCPUs (AMD EPYC).", "Our DFT code, DD-RSH-CAM's screened stand-in single point with band energies (8 atoms, 192 k-points, bands at 2 k-points): 21 s on 16 vCPUs (AMD EPYC).", "Our DFT code, r²SCAN single point (8 atoms, 192 k-points): 10 s on 4 vCPUs (Intel Xeon).", "Our DFT code, HSE06 single point with band energies (8 atoms, 192 k-points, bands at 2 k-points): 10 s on 16 vCPUs (Intel Xeon).", "Our DFT code, r²SCAN single point with band energies (8 atoms, 300 k-points, bands at 4 k-points): 7 s on 4 vCPUs (Intel Xeon).", "Our DFT code, r²SCAN DFPT Γ-point phonons, permittivity and Born charges with their ground state (8 atoms, 192 k-points, further k-points of its own for the field's response): 13 s on 16 vCPUs (Intel Xeon).", "pydefect, finite-size charge corrections, 51 runs: 1 to 4 s each on 4 vCPUs (AMD EPYC), summing to 2.0 min.", "Our DFT code, DD-RSH-CAM single point of a supercell, 2 runs (1 k-point): 2.2 min (96 atoms) and 8.9 min (97 atoms, spin-polarised) on 4 vCPUs (Intel Xeon).", "Our DFT code, DD-RSH-CAM further relaxation of a supercell's atoms, 8 runs (1 k-point): from 94 s (96 atoms, 1 step) to 15 min (97 atoms, spin-polarised, 2 steps) on 4 vCPUs (Intel Xeon), summing to 63 min.", "Its runs, timed or not, include those on the perfect crystal, and the semilocal search for the defect's structures."]}}